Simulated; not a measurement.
{"material": "amorphous SiO₂/largely crystalline HfO₂ with an oxide layer of 75% Nb and 25% Mo", "family": "dipole layers between amorphous silica and largely crystalline hafnia", "design": {"dopant": "Mo", "codopant": "Nb", "share": 75}, "added_cations_1e14_per_cm2": {"Mo": 1.81, "Nb": 5.44}, "method": "Learned potentials made this structure. NEP89 quenched the two films, and PET-MAD relaxed them, and then, with every mass set to 25 u, melted the middle of the stack at 5000 K, held it at 3200 K for 4.5 ps, cooled it to 1400 K in 9 ps and then to 100 K, and relaxed it. r²SCAN at 500 eV (PAW, Γ point, dipole correction) then relaxed it for up to 12 steps, towards 0.12 eV/Å. Atoms tagged 0 stayed where the potentials put them, and those tagged 2 moved as one body. The undoped stacks' and crystalline oxides' values were calculated beforehand in the DFT code, with the same PAW files. A threshold shift is the vacuum step of a blank, which is the same stack with a layer of HfO₂, less this stack's.", "check_against_measurements": "This method missed its check: for six elements, differences between mean shifts were 0.32 V off, where 0.25 was allowed and predicting no change gives 0.44. That supports a large change's direction, and not its size. The other quantities are unchecked. No measured shift was compared for Mo. No measured shift was compared for Nb.", "limits": "There is no silicon channel, gate metal or fixed charge, and the layer was put at the interface by hand. The potentials have no explicit long-range electrostatics. PET-MAD's energies favour large dipoles more than r²SCAN's do, so it probably exaggerates differences between layers. The slab's free faces can set its gap. The melt's height is fixed by an assumed volume for each oxide, which the added thickness mostly repeats.", "note": "This is one small glass. Its step scatters from glass to glass by 0.6 to 1.2 V, depending on the layer, so only the mean of many is a prediction. A state's shares are as the DFT code divides it among the atoms, and another division would give other shares.", "zero_of_the_shifts": "The blank only adds HfO₂ to HfO₂, which should shift nothing, yet its vacuum step lies 0.26 ± 0.05 V from that of the stack with no layer, for an unknown cause. So the zero of these shifts is unsure by about that much, and those from the blank were mostly more negative than the measured ones. This layer's mean shift is negative from the blank and positive from the stack with no layer, so the calculation doesn't show which way it moves a threshold.", "threshold_shift_of_all_cells_V": {"mean": -0.178, "standard_error": 0.065, "cells": 124, "mean_from_the_stack_with_no_layer": 0.084}, "r2SCAN": {"vacuum_step_hafnia_less_silica_eV": -1.507, "slab_gap_eV": 2.352, "highest_filled_state_shares": {"O": 0.96, "Si": 0.0, "Hf": 0.04, "Mo": 0.0, "Nb": 0.0}, "lowest_empty_state_shares": {"O": 0.35, "Si": 0.01, "Hf": 0.01, "Mo": 0.55, "Nb": 0.09}, "threshold_shift_V": 0.212, "largest_force_left_eV_per_angstrom": 0.767, "dopants": {"Mo": {"effective_coordination_number": 4.36, "oxygen_bond_angstrom": 1.828, "share_of_its_oxygens_on_Si": 0.27, "share_of_its_oxygens_on_Hf": 0.27}, "Nb": {"effective_coordination_number": 4.66, "oxygen_bond_angstrom": 1.916, "share_of_its_oxygens_on_Si": 0.21, "share_of_its_oxygens_on_Hf": 0.57}}, "Si_O_Si_bridges": 43, "oxygens_on_one_Si": 10, "O_O_bonds": 0}, "structure_from_the_learned_potentials": {"cell_angstrom": [10.5, 10.5, 30.0], "elements": "O O Si O O O O Si O O O Si O O O Si O Si Si O O O O O O O Si O Si Si O O O Si O O Si O Si O Si O O O O Si O O Si O Si O O O O Si O O Si O O Si Si O O Si Si O Si Si O O O O Hf O O O O O O O O O Hf Hf O Hf Hf O O Hf O Hf O O O Hf O Hf Hf O O O O O O Hf Hf O O O Hf Hf O O Hf O Hf O O Hf O O O Hf O O O O Hf Hf O Hf O O O Hf O O O O Hf Hf O Mo O Nb O O Mo O O O O Nb O Nb O Nb O O O O Nb O Nb O O O O O O", "tags": "10001001100001100100101100100110101011111001100111110011100001001111001122121112221222121112211211212121222122111212121122221221111222112111212111111111111111111111111111111", "positions_angstrom": [[6.313, 9.061, 9.94], [10.329, 9.98, 5.474], [3.38, 1.358, 6.177], [6.757, 5.049, 8.371], [0.946, 9.411, 9.846], [6.169, 8.656, 5.674], [4.841, 9.188, 7.856], [2.523, 7.304, 12.496], [2.725, 3.841, 11.398], [3.032, 5.545, 5.249], [8.821, 7.913, 5.55], [7.364, 7.682, 6.217], [7.902, 3.769, 6.402], [8.036, 7.243, 10.31], [1.876, 0.948, 11.151], [0.332, 0.782, 6.292], [10.494, 8.426, 7.582], [4.496, 2.018, 9.067], [10.331, 9.633, 8.671], [9.469, 2.91, 8.398], [9.954, 2.704, 10.992], [4.723, 3.605, 8.998], [4.146, 5.724, 9.885], [5.662, 0.892, 9.009], [10.488, 4.592, 6.694], [1.016, 7.548, 5.283], [9.95, 3.751, 9.723], [3.54, 8.05, 5.911], [9.413, 3.357, 6.837], [3.156, 5.426, 11.173], [5.478, 4.059, 13.916], [0.295, 0.471, 7.896], [0.831, 4.488, 9.17], [10.304, 8.426, 5.952], [1.781, 6.35, 11.335], [1.853, 0.997, 5.856], [9.384, 2.499, 12.514], [6.272, 4.574, 21.091], [2.213, 9.882, 10.743], [4.119, 1.868, 10.65], [7.06, 3.641, 14.129], [9.912, 2.078, 5.97], [6.963, 6.157, 5.913], [6.45, 5.077, 10.84], [9.002, 4.914, 10.269], [3.625, 4.202, 6.015], [1.872, 6.428, 7.414], [2.166, 7.252, 14.073], [7.669, 8.426, 9.315], [3.671, 9.808, 10.014], [5.541, 4.903, 9.512], [0.05, 3.198, 13.477], [3.558, 1.579, 7.784], [3.666, 2.724, 5.325], [2.862, 1.958, 13.218], [5.103, 9.872, 9.265], [2.408, 8.854, 12.003], [4.324, 0.111, 5.71], [2.386, 6.914, 5.93], [5.187, 4.408, 6.382], [7.48, 7.823, 7.816], [7.908, 5.814, 11.04], [4.714, 9.126, 6.255], [2.556, 3.998, 7.238], [9.205, 0.899, 12.887], [4.359, 4.376, 15.062], [2.868, 2.198, 11.592], [7.903, 3.127, 12.813], [6.7, 4.818, 6.759], [1.29, 4.928, 7.65], [7.852, 4.764, 14.894], [8.832, 9.572, 9.265], [6.414, 5.772, 24.687], [1.164, 8.526, 22.926], [9.506, 9.625, 17.977], [1.155, 5.798, 22.735], [2.533, 9.63, 21.02], [0.926, 2.908, 19.403], [0.544, 0.985, 14.661], [4.668, 8.528, 22.915], [4.666, 0.553, 22.73], [6.414, 0.522, 24.682], [4.255, 0.764, 16.412], [2.911, 5.773, 24.681], [9.916, 9.646, 23.224], [8.162, 1.809, 24.319], [3.113, 4.571, 21.13], [8.162, 7.058, 24.317], [1.129, 8.066, 20.505], [6.289, 2.076, 20.646], [2.617, 6.751, 20.125], [4.664, 1.811, 24.313], [4.662, 3.276, 22.924], [4.697, 0.848, 20.489], [6.376, 9.961, 21.094], [9.913, 8.211, 24.751], [4.749, 9.936, 19.014], [6.451, 8.6, 19.513], [6.411, 8.213, 24.738], [4.712, 5.966, 20.649], [4.663, 7.063, 24.308], [4.458, 3.228, 16.274], [6.411, 2.963, 24.748], [10.164, 6.482, 14.989], [1.159, 3.274, 22.924], [9.911, 5.769, 24.687], [8.169, 8.523, 22.926], [9.028, 6.293, 17.551], [9.909, 4.393, 23.217], [9.91, 2.961, 24.744], [4.945, 7.283, 19.092], [9.978, 4.748, 21.106], [8.702, 6.376, 20.698], [2.91, 4.394, 23.217], [7.726, 6.908, 16.212], [2.917, 8.212, 24.738], [1.413, 4.935, 20.115], [9.917, 0.52, 24.696], [8.037, 0.909, 20.704], [0.102, 6.447, 19.366], [2.911, 2.962, 24.744], [2.916, 9.645, 23.213], [8.169, 0.547, 22.739], [4.665, 5.798, 22.731], [6.679, 0.295, 16.938], [1.162, 1.809, 24.316], [2.918, 0.521, 24.68], [4.625, 5.724, 15.898], [6.653, 7.168, 20.891], [1.753, 2.597, 16.299], [3.037, 2.72, 17.826], [6.414, 4.394, 23.218], [8.16, 3.269, 22.924], [1.16, 7.06, 24.315], [3.051, 1.825, 20.8], [7.907, 10.214, 19.109], [8.161, 5.797, 22.735], [1.43, 0.762, 20.357], [5.089, 4.842, 18.884], [4.976, 2.202, 18.571], [1.159, 0.551, 22.735], [9.976, 0.673, 20.848], [6.42, 9.646, 23.213], [3.876, 6.308, 17.599], [9.822, 7.951, 21.298], [9.754, 10.262, 14.328], [8.289, 7.8, 18.833], [6.51, 3.694, 19.397], [6.806, 2.254, 15.077], [2.828, 4.25, 14.497], [6.036, 1.824, 16.695], [10.157, 7.962, 17.013], [2.039, 6.632, 16.825], [1.854, 9.385, 16.386], [8.434, 8.56, 13.975], [1.623, 2.725, 14.445], [9.086, 10.206, 15.964], [9.761, 2.89, 18.45], [9.853, 4.37, 17.355], [8.418, 6.753, 14.42], [9.904, 1.204, 17.807], [4.158, 8.267, 16.973], [7.198, 2.924, 17.613], [8.146, 6.061, 12.605], [3.447, 9.912, 17.351], [8.453, 2.741, 19.809], [1.181, 7.699, 15.646], [7.892, 5.206, 19.044], [2.598, 4.599, 18.367], [0.637, 9.473, 19.178], [3.876, 6.333, 12.38], [0.418, 9.015, 14.071], [2.445, 0.81, 18.473]]}, "structure_after_r2SCAN": {"cell_angstrom": [10.5, 10.5, 30.0], "elements": "O O Si O O O O Si O O O Si O O O Si O Si Si O O O O O O O Si O Si Si O O O Si O O Si O Si O Si O O O O Si O O Si O Si O O O O Si O O Si O O Si Si O O Si Si O Si Si O O O O Hf O O O O O O O O O Hf Hf O Hf Hf O O Hf O Hf O O O Hf O Hf Hf O O O O O O Hf Hf O O O Hf Hf O O Hf O Hf O O Hf O O O Hf O O O O Hf Hf O Hf O O O Hf O O O O Hf Hf O Mo O Nb O O Mo O O O O Nb O Nb O Nb O O O O Nb O Nb O O O O O O", "tags": "10001001100001100100101100100110101011111001100111110011100001001111001122121112221222121112211211212121222122111212121122221221111222112111212111111111111111111111111111111", "positions_angstrom": [[6.315, 9.079, 9.936], [10.329, 9.98, 5.474], [3.38, 1.358, 6.177], [6.757, 5.049, 8.371], [0.938, 9.427, 9.847], [6.169, 8.656, 5.674], [4.841, 9.188, 7.856], [2.569, 7.35, 12.326], [2.733, 3.892, 11.281], [3.032, 5.545, 5.249], [8.821, 7.913, 5.55], [7.364, 7.682, 6.217], [7.902, 3.769, 6.402], [8.082, 7.275, 10.258], [1.878, 1.012, 11.079], [0.332, 0.782, 6.292], [10.494, 8.426, 7.582], [4.498, 2.02, 9.068], [10.331, 9.633, 8.671], [9.469, 2.91, 8.398], [10.061, 2.741, 10.961], [4.723, 3.605, 8.998], [4.153, 5.763, 9.758], [5.685, 0.915, 8.992], [10.488, 4.592, 6.694], [1.016, 7.548, 5.283], [9.975, 3.763, 9.695], [3.54, 8.05, 5.911], [9.413, 3.357, 6.837], [3.161, 5.46, 11.042], [5.54, 4.175, 13.694], [0.295, 0.471, 7.896], [0.848, 4.504, 9.164], [10.304, 8.426, 5.952], [1.808, 6.416, 11.174], [1.853, 0.997, 5.856], [9.473, 2.622, 12.473], [6.837, 4.976, 20.846], [2.222, 9.953, 10.684], [4.149, 1.887, 10.661], [7.102, 3.776, 13.92], [9.912, 2.078, 5.97], [6.963, 6.157, 5.913], [6.449, 5.154, 10.825], [8.991, 4.908, 10.206], [3.625, 4.202, 6.015], [1.872, 6.428, 7.414], [2.204, 7.266, 13.887], [7.669, 8.46, 9.292], [3.67, 9.886, 9.95], [5.545, 4.916, 9.491], [0.08, 3.383, 13.431], [3.558, 1.579, 7.784], [3.666, 2.724, 5.325], [2.831, 2.058, 13.166], [5.118, 9.899, 9.244], [2.465, 8.914, 11.921], [4.324, 0.111, 5.71], [2.386, 6.914, 5.93], [5.187, 4.408, 6.382], [7.48, 7.823, 7.816], [7.937, 5.848, 10.969], [4.714, 9.126, 6.255], [2.556, 3.998, 7.238], [9.281, 1.039, 12.894], [4.417, 4.497, 14.855], [2.869, 2.258, 11.556], [7.985, 3.284, 12.633], [6.7, 4.818, 6.759], [1.29, 4.928, 7.65], [7.896, 4.912, 14.709], [8.824, 9.609, 9.246], [6.963, 6.219, 24.436], [1.713, 8.973, 22.675], [9.996, 9.854, 17.834], [1.704, 6.245, 22.484], [3.073, 9.95, 20.804], [1.493, 3.184, 19.17], [0.645, 1.173, 14.664], [5.217, 8.975, 22.664], [5.215, 1.0, 22.479], [6.963, 0.969, 24.431], [4.595, 0.902, 16.078], [3.46, 6.22, 24.43], [10.465, 10.093, 22.973], [8.711, 2.256, 24.068], [3.642, 4.962, 20.889], [8.712, 7.505, 24.066], [1.692, 8.351, 20.328], [6.883, 2.481, 20.262], [3.162, 7.078, 19.779], [5.213, 2.258, 24.062], [5.211, 3.724, 22.673], [5.256, 1.229, 20.177], [6.908, 10.391, 20.835], [10.462, 8.658, 24.5], [5.193, 10.174, 18.825], [6.953, 8.922, 19.282], [6.96, 8.66, 24.487], [5.275, 6.284, 20.398], [5.212, 7.51, 24.057], [4.626, 3.379, 16.091], [6.96, 3.41, 24.497], [10.283, 6.554, 14.994], [1.708, 3.721, 22.672], [10.46, 6.216, 24.436], [8.719, 8.97, 22.675], [9.51, 6.54, 17.275], [10.458, 4.84, 22.966], [10.459, 3.408, 24.493], [5.562, 7.506, 18.793], [10.493, 5.087, 20.877], [9.232, 6.734, 20.457], [3.459, 4.841, 22.966], [7.977, 7.059, 16.11], [3.466, 8.659, 24.487], [1.915, 5.258, 19.89], [10.466, 0.967, 24.445], [8.595, 1.272, 20.412], [0.605, 6.729, 19.11], [3.46, 3.409, 24.493], [3.466, 10.092, 22.962], [8.718, 0.994, 22.488], [5.214, 6.245, 22.48], [6.952, 0.552, 16.851], [1.711, 2.256, 24.065], [3.467, 0.968, 24.429], [4.809, 5.857, 15.643], [7.172, 7.581, 20.702], [1.749, 2.939, 16.414], [3.334, 2.983, 17.702], [6.963, 4.841, 22.967], [8.709, 3.716, 22.673], [1.71, 7.507, 24.064], [3.572, 2.15, 20.487], [8.414, 10.518, 18.886], [8.71, 6.244, 22.484], [1.961, 1.017, 20.143], [5.569, 5.056, 18.644], [5.258, 2.318, 18.306], [1.708, 0.998, 22.484], [10.503, 0.826, 20.637], [6.969, 10.093, 22.962], [4.293, 6.54, 17.394], [10.371, 8.221, 21.084], [9.73, 10.236, 14.199], [8.792, 8.084, 18.61], [7.134, 4.11, 19.091], [6.957, 2.413, 14.868], [2.888, 4.322, 14.408], [6.258, 2.043, 16.537], [10.554, 8.232, 16.773], [2.426, 6.929, 16.694], [2.302, 9.604, 16.154], [8.648, 8.717, 13.81], [1.572, 2.748, 14.46], [9.202, 10.31, 15.863], [10.503, 3.048, 17.977], [10.153, 4.592, 17.024], [8.596, 6.752, 14.339], [10.443, 1.302, 17.476], [4.562, 8.485, 16.756], [7.408, 3.262, 17.324], [8.304, 6.172, 12.502], [3.902, 10.134, 17.176], [9.149, 2.969, 19.297], [1.559, 7.985, 15.521], [8.395, 5.53, 18.808], [3.043, 4.915, 18.162], [1.178, 9.676, 18.972], [3.91, 6.376, 12.225], [0.64, 9.249, 14.036], [2.842, 1.012, 18.234]]}, "run_times": ["melt and quench of 2 cells with the learned potential PET-MAD, 64 runs (173 atoms): 2,499 to 8,274 s each on 4 vCPUs (AMD EPYC, Intel Xeon).", "r²SCAN relaxation, 127 runs (173 atoms): 129 to 1,338 s each on 16 vCPUs (AMD EPYC, Intel Xeon).", "HSE06 single point, 4 runs (173 atoms): 445 to 1,099 s each on 16 vCPUs (AMD EPYC, Intel Xeon)."]}